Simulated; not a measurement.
{"formula": "Na2AgPmBr6", "space_group": "R3", "property": "effective masses", "method": {"name": "r²SCAN+rVV10 without spin–orbit coupling or phonons, as the bare bands' conductivity masses, averaged over each edge's carriers at 300 K", "program": "Our DFT code and BoltzTraP2 26.3.1"}, "notes": ["A carrier's mass is the harmonic mean over directions.", "The distance to the next band is the least at one k-point, among the states within 0.1 eV of the edge.", "Real 4f levels, which are left out, can lie within the gap, and then take the place of a band edge.", "Coordinates of k are in the reciprocal axes of the conventional cell.", "The remaining notes are on the crystal's structure and ground state.", "Pm is calculated as trivalent, with its 4f electrons held in the core, so their moment and levels are left out. Its PAW file is pslibrary's, regenerated with an added f projector that was set by agreement with VASP.", "r²SCAN+rVV10 puts Cu's and Ag's filled d levels too high, so such a compound's gap is typically 1 to 2 eV too narrow, and can close."], "caution": "Some of these results are doubtful; see the notes after them.", "values": {"electron_mass_mₑ": 0.99, "electron_masses_by_direction_mₑ": {"in the ab plane": 1.0, "along c": 0.98}, "electron_density_of_states_mass_mₑ": 2.1, "effective_density_of_conduction_states_at_300_K_per_cm3": 7.4e+19, "conduction_bottom_at": "zone-boundary point k = (0, 0.5, 1)", "distance_to_the_next_conduction_band_eV": 0.46, "hole_mass_mₑ": 3.9, "hole_masses_by_direction_mₑ": {"in the ab plane": 4.4, "along c": 3.2}, "hole_density_of_states_mass_mₑ": 11, "effective_density_of_valence_states_at_300_K_per_cm3": 9.3e+20, "valence_top_at": "near k = (0, 0, 1)", "distance_to_the_next_valence_band_eV": 0.0}, "structure": {"cell": {"a": 7.263, "c": 19.662}, "sites": [["Na", "3a", 0, 0, 0], ["Na", "3a", 0, 0, 0.4941], ["Ag", "3a", 0, 0, 0.1967], ["Pm", "3a", 0, 0, 0.6891], ["Br", "9b", 0.0261, 0.6725, 0.2629], ["Br", "9b", 0.0318, 0.3491, 0.7648]], "relaxed_in": "r²SCAN+rVV10", "starting_structure": "a calculated one from the Alexandria database"}, "ground_state": {"method": "r²SCAN+rVV10", "program": "our DFT code", "energy_above_hull_meV_per_atom": 41, "magnetic_order_without_4f_moments": "none"}, "notes_on_the_results": {"on_the_method": {"known_error": "We have no test on bands as narrow as its holes', whose masses depend strongly on the functional, and whose real carriers often hop as small polarons."}}, "run_times": {"this_property": ["Our DFT code, r²SCAN+rVV10 single point with band energies, 5 runs (10 atoms, 50 k-points): from 5 s (bands at 40 k-points) to 14 s (bands at 320 k-points) on 16 vCPUs (AMD EPYC), summing to 57 s.", "Our DFT code, r²SCAN+rVV10 single point with band energies, 2 runs (10 atoms, 50 k-points): 6 s (bands at 1 k-point) and 7 s (bands at 3 k-points) on 4 vCPUs (AMD EPYC).", "BoltzTraP2, band interpolation and Boltzmann transport (10 atoms, 4 bands, 558 irreducible k-points): 21 s on 4 vCPUs (AMD EPYC).", "Together these used 17 vCPU-minutes."]}}